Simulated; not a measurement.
{"formula": "Na3SmBr6", "space_group": "R-3", "property": "phonon spectrum", "method": {"name": "harmonic phonons by finite displacements in r²SCAN+rVV10", "program": "Our DFT code for the forces and phonopy 4.13 for the interpolation, with our own scripts for the force constants and sums", "known_error": "In our tests of r²SCAN on insulators without moments, the highest optical frequency at Γ, without any longitudinal shift, was typically 1.3% from the measured one (91 crystals) and the entropy at 298 K 1.2% (62), with nine in ten within about 6 and 4%, but one soft polar mode was 30% too low."}, "notes": ["The force constants are from frozen waves at 4 distinct wavevectors, on a superlattice that is at least 14 Å across.", "The LO–TO splitting is from Born charges and ε∞ found by perturbation theory in our DFT code with r²SCAN.", "The optical frequencies at Γ are without the shift of the longitudinal modes.", "The sums over the modes are given whether or not the crystal survives to each temperature, and leave out anharmonicity and thermal expansion.", "The sums also lack the part of the 4f electrons that are held in the core.", "An instability between the calculated wavevectors could be missed, as could a weak one to a uniform strain.", "The Debye temperature is that of a Debye spectrum with the same mean frequency, and can lie far from the usual one, which rests on the sound waves.", "The dispersion's lines are in the reciprocal axes of the conventional cell, and run from Γ up to the wave that doubles the primitive cell. A point with * is interpolated, which is least sure for the lowest branches, and can make a real mode imaginary. At ζ = 0 the longitudinal modes have their shift for that direction.", "Wavevectors q are in the reciprocal axes of the conventional cell.", "Our tests of these vibrations against measurement had no crystal with a partly filled 4f shell in the core.", "The remaining notes are on the crystal's structure and ground state.", "Sm is calculated as trivalent, with its 4f electrons held in the core, so their moment and levels are left out. Its PAW file is pslibrary's, regenerated with an added f projector that was set by agreement with VASP.", "Sm's empty 4f level may really lie below the conduction band, and narrow the gap.", "The gap in r²SCAN+rVV10 is usually too narrow, unless a real 4f level lies inside it."], "caution": "The crystal's structure or ground state is in some doubt; see the notes after the results.", "structure": {"cell": {"a": 7.297, "c": 20.157}, "sites": [["Na", "3a", 0, 0, 0], ["Na", "6c", 0, 0, 0.3116], ["Sm", "3b", 0, 0, 0.5], ["Br", "18f", 0.0137, 0.3646, 0.252]], "relaxed_in": "r²SCAN+rVV10", "starting_structure": "a calculated one from the Open Quantum Materials Database"}, "values": {"has_imaginary_modes": false, "highest_frequency_cm-1": 214, "optical_frequencies_at_gamma_cm-1": [52, 52, 54, 54, 55, 64, 64, 65, 77, 80, 80, 84, 134, 135, 135, 137, 147, 147, 155, 161, 161, 165, 165, 169, 169, 170, 181], "highest_longitudinal_frequency_at_gamma_cm-1": 214, "frequencies_at_zone_boundary_cm-1": {"q = (0, 1/2, 1)": [25, 33, 43, 45, 46, 48, 53, 54, 60, 67, 68, 74, 76, 81, 88, 129, 133, 138, 146, 150, 151, 155, 156, 162, 162, 163, 171, 183, 188, 188], "q = (1/2, 0, 1/2)": [28, 32, 34, 46, 49, 51, 54, 58, 63, 69, 72, 73, 80, 82, 85, 123, 132, 138, 139, 148, 151, 155, 156, 158, 160, 166, 171, 174, 197, 197], "q = (0, 0, 3/2)": [33, 33, 42, 42, 48, 58, 58, 61, 68, 68, 68, 75, 78, 78, 89, 129, 129, 133, 136, 150, 154, 154, 155, 155, 167, 167, 169, 169, 203, 204]}, "dispersion_cm-1": {"(ζ, 0, 0)": {"ζ = 0": [0, 0, 0, 52, 52, 54, 55, 56, 64, 65, 65, 77, 80, 80, 84, 134, 135, 135, 137, 147, 150, 155, 161, 165, 165, 166, 169, 170, 181, 214], "ζ = 3/4*": [28, 31, 41, 44, 46, 54, 57, 58, 64, 68, 69, 73, 79, 80, 86, 126, 131, 136, 139, 150, 152, 155, 156, 159, 163, 166, 172, 178, 191, 200], "ζ = 3/2": [25, 33, 43, 45, 46, 48, 53, 54, 60, 67, 68, 74, 76, 81, 88, 129, 133, 138, 146, 150, 151, 155, 156, 162, 162, 163, 171, 183, 188, 188]}, "(ζ, ζ, 0)": {"ζ = 0": [0, 0, 0, 52, 52, 54, 55, 56, 64, 65, 65, 77, 80, 80, 84, 134, 135, 135, 137, 147, 150, 155, 161, 165, 165, 166, 169, 170, 181, 214], "ζ = 1/3*": [30, 36, 40, 41, 46, 48, 50, 55, 58, 69, 70, 77, 82, 83, 86, 125, 134, 140, 141, 147, 150, 152, 156, 158, 163, 166, 170, 183, 186, 196], "ζ = 1/2": [25, 33, 43, 45, 46, 48, 53, 54, 60, 67, 68, 74, 76, 81, 88, 129, 133, 138, 146, 150, 151, 155, 156, 162, 162, 163, 171, 183, 188, 188]}, "(0, 0, ζ)": {"ζ = 0": [0, 0, 0, 52, 52, 54, 54, 55, 64, 64, 65, 80, 80, 84, 90, 134, 135, 135, 138, 147, 147, 161, 161, 165, 165, 169, 169, 170, 180, 212], "ζ = 3/4*": [22, 22, 39, 47, 47, 52, 57, 57, 66, 66, 66, 79, 79, 82, 89, 131, 131, 133, 138, 150, 150, 157, 159, 159, 166, 166, 169, 169, 193, 210], "ζ = 3/2": [33, 33, 42, 42, 48, 58, 58, 61, 68, 68, 68, 75, 78, 78, 89, 129, 129, 133, 136, 150, 154, 154, 155, 155, 167, 167, 169, 169, 203, 204]}}, "density_of_states": {"bin_width_cm-1": 20, "percent_of_modes": [1, 8, 19, 14, 8, 0, 11, 18, 14, 6, 1]}, "mean_frequency_cm-1": 108, "mean_frequency_by_element_cm-1": {"Na": 145, "Sm": 108, "Br": 89}, "debye_temperature_of_the_mean_frequency_K": 207, "widest_gap_cm-1": 33, "branch_groups": [{"branches": 15, "range_cm-1": [0, 90], "kinetic_energy_percent": {"Br": 82, "Sm": 11}}, {"branches": 15, "range_cm-1": [123, 214], "kinetic_energy_percent": {"Na": 53, "Br": 38}}], "zero_point_energy_meV_per_atom": 20.1, "vibrational_free_energy_meV_per_atom": {"50 K": 18, "100 K": 11, "200 K": -19, "298 K": -61, "600 K": -233, "1000 K": -521}, "vibrational_entropy_J_per_K_mol_atoms": {"50 K": 9.1, "100 K": 20.6, "200 K": 35.9, "298 K": 45.4, "600 K": 62.6, "1000 K": 75.3}, "isochoric_heat_capacity_J_per_K_mol_atoms": {"50 K": 12.7, "100 K": 20.0, "200 K": 23.5, "298 K": 24.3, "600 K": 24.8, "1000 K": 24.9}, "isochoric_specific_heat_at_298_K_J_per_g_K": 0.347, "mean_on_site_force_constant_N_per_m": {"Na": 31, "Sm": 138, "Br": 49}, "rms_displacement_along_one_axis_at_298_K_Å": {"Na": 0.181, "Sm": 0.137, "Br": 0.171}, "rms_displacement_along_one_axis_at_0_K_Å": {"Na": 0.077, "Sm": 0.041, "Br": 0.057}, "rms_displacement_by_axis_at_298_K_Å": {"Na": {"c": 0.188, "perpendicular to c": 0.177}, "Sm": {"c": 0.12, "perpendicular to c": 0.144}, "Br": {"c": 0.173, "perpendicular to c": 0.17}}}, "ground_state": {"method": "r²SCAN+rVV10", "program": "our DFT code", "energy_above_hull_meV_per_atom": 38, "magnetic_order_without_4f_moments": "none"}, "notes_on_the_results": {"notes": ["The zone's boundary is listed only where a wave doubles the cell. The softest mode there has 58% of its kinetic energy on Br, 32% on Sm and 10% on Na. Na moves furthest.", "The remaining notes are on the crystal's structure and ground state.", "Another structure of this formula, one built by analogy with a form of Na₃GdBr₆, in space group R3, lies 13 meV per atom below the crystal."]}, "run_times": {"this_property": ["Our DFT code, r²SCAN+rVV10 single point, 13 runs (10 atoms, 4×4×4 k-mesh): 14 to 34 s each on 4 vCPUs (AMD EPYC), summing to 6.7 min.", "Our DFT code, r²SCAN+rVV10 single point, 38 runs (20 atoms, 32 k-points): 13 to 20 s each on 16 vCPUs (AMD EPYC), summing to 10 min.", "Our DFT code, r²SCAN DFPT permittivity and Born charges with their ground state (10 atoms, 50 k-points, 72-point k-mesh for the field's response in a reduced basis, 256-point k-mesh for the sum of the electric susceptibility): 1.9 min on 16 vCPUs (AMD EPYC).", "phonopy, phonon spectrum and thermal properties from given force constants (10 atoms): 4 s on 4 vCPUs (Intel Xeon).", "phonopy, phonon density of states from given force constants (10 atoms): 3 s on 4 vCPUs (Intel Xeon).", "phonopy, phonon dispersion from given force constants (10 atoms): 3 s on 4 vCPUs (Intel Xeon).", "Together these used 3.6 vCPU-hours."]}}